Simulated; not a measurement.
{"formula": "Cs6Cr2O7", "space_group": "P2_1/c", "property": "surface energy and band edges", "of": {"face": "(1 0 -1)", "termination": "half a plane of Cs, with O at 0.66 Å, half a plane of Cs at 0.92 Å, half a plane of Cs at 1.84 Å and O at 2.22 Å beneath it as cut"}, "method": {"name": "r²SCAN+U (U = 1 eV on Cr) on a slab", "program": "dft"}, "notes": ["The cut isn't flat, but goes round some atoms.", "The cut breaks 22.7 Cs–O (2.98 to 3.79 Å) bonds per nm², for the two new faces together.", "In the slab's middle, the orbitals that have a U started from the crystal's own filling. Near its faces they went on from a thinner slab's, which had started from that too. The free atoms were slightly shaken. The outer ions' other fillings weren't searched, and one may lie lower.", "The slab is bare and stoichiometric. A learned potential (PET-OMat) chose its cut and starting positions, from which r²SCAN+U relaxed it, with its middle held.", "The remaining notes are on the crystal's structure and ground state.", "In our tests on oxides, the gap in r²SCAN with a U missed measured ones by 0.5 eV on average, and was about as often too wide as too narrow.", "r²SCAN+U can choose the wrong magnetic order, or give one to a crystal that really has none."], "caution": "Some of these results are doubtful; see the notes after them.", "structure": {"cell": {"a": 7.238, "b": 9.807, "c": 12.167, "beta": 125.62}, "sites": [["Cs", "4e", 0.0993, 0.215, 0.2204], ["Cs", "4e", 0.2967, 0.5263, 0.0494], ["Cs", "4e", 0.4595, 0.145, 0.0846], ["Cr", "4e", 0.1719, 0.6331, 0.6274], ["O", "2a", 0, 0, 0], ["O", "4e", 0.0012, 0.7189, 0.0687], ["O", "4e", 0.2313, 0.5828, 0.7835], ["O", "4e", 0.4228, 0.6598, 0.6386]], "relaxed_in": "r²SCAN+U (U = 1 eV on Cr)", "starting_structure": "a calculated one from the Materials Project", "slab": {"atoms": 90, "thickness_A": 21.7, "surface_cell": {"a": 9.81, "b": 9.89, "gamma": 90.0}}}, "values": {"surface_energy_J_per_m2": null, "ionisation_energy_eV": null, "electron_affinity_eV": null}, "ground_state": {"method": "r²SCAN+U", "program": "dft", "energy_above_hull_meV_per_atom": 0, "magnetic_order": "antiferromagnetic"}, "notes_on_the_results": {"notes": ["More than 3.5 Å below the face, neighbouring atoms move 0.5 Å against each other as the slab relaxes, so it may no longer be a piece of this crystal. So its figures are unreliable, and none is given as a value."], "on_the_method": {"known_error": "None applies, since it gives no value."}}, "run_times": {"this_property": ["The learned potential PET-OMat, first guess at the structure, which DFT may not use (30 atoms): 12 s on 4 vCPUs (AMD EPYC).", "The learned potential PET-OMat, screening and relaxations of candidate slabs, 4 runs: from 76 s (at most 96 atoms, 1 face) to 8.3 min (at most 96 atoms, 12 faces) on 16 vCPUs (Intel Xeon), summing to 18 min.", "r²SCAN+U relaxation in a fixed cell, 14 runs (spin-polarised): from 1.7 min (30 atoms, 3×3×3 k-mesh, 5 steps) to 21 min (90 atoms, 12 k-points, cell with vacuum, 10 steps) on 16 vCPUs, summing to 81 min.", "r²SCAN+U single point, 16 runs (spin-polarised): from 19 s (30 atoms, 3×3×3 k-mesh) to 5.6 min (90 atoms, 12 k-points, cell with vacuum) on 16 vCPUs, summing to 34 min.", "r²SCAN+U single point with band energies, 5 runs (spin-polarised): from 20 s (30 atoms, 12 k-points, bands at 1 k-point) to 11 min (90 atoms, 9 k-points, bands at 14 k-points, cell with vacuum) on 16 vCPUs, summing to 34 min.", "HSE06 single point with band energies (30 atoms, 12 k-points, bands at 2 k-points, spin-polarised): 37 s on 32 vCPUs (AMD EPYC).", "HSE06 single point (60 atoms, 4 k-points, spin-polarised, cell with vacuum): 2.0 h on 32 vCPUs (Intel Xeon).", "Together these used 110 vCPU-hours.", "These runs were for 4 cuts of its faces together."]}}